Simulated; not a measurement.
{"formula": "CaSc3Ga4", "space_group": "P4/mmm", "property": "plasma frequency and Fermi velocity", "method": {"name": "r²SCAN", "program": "The DFT code and BoltzTraP2 26.3.1", "known_error": "In our tests on 28 metals, its plasma frequencies missed the measured ones by 13% in the median and were mostly too high, most of all in the magnets Fe and FeSn, at 1.7 and 2.6 times the measured."}, "notes": ["BoltzTraP2 interpolated the bands from 5600 irreducible k-points. The sums over the Fermi surface are at 300 K, without spin–orbit coupling. The plasma frequency is Drude's, unscreened. All electrons are taken to have one mean free path λ, which isn't calculated. Correlations that make electrons heavier are left out."], "values": {"plasma_frequency_eV": 4.06, "rms_fermi_velocity_1e5_m_per_s": 5.41, "resistivity_times_mean_free_path_1e-16_ohm_m2": 17.8, "lowest_plasma_frequency_eV": 4.03, "highest_plasma_frequency_eV": 4.11, "resistivity_times_mean_free_path_along_best_axis_1e-16_ohm_m2": 17.6, "resistivity_times_mean_free_path_along_worst_axis_1e-16_ohm_m2": 18.4}, "structure": {"cell": {"a": 4.824, "c": 6.801}, "sites": [["Ca", "1a", 0, 0, 0], ["Sc", "1b", 0, 0, 0.5], ["Sc", "1c", 0.5, 0.5, 0], ["Sc", "1d", 0.5, 0.5, 0.5], ["Ga", "4i", 0, 0.5, 0.263]], "relaxed_in": "r²SCAN", "starting_structure": "a calculated one from the Alexandria database"}, "ground_state": {"method": "r²SCAN", "program": "dft", "energy_above_hull_meV_per_atom": 84, "magnetic_order": "none"}, "notes_on_the_results": {"notes": ["The plasma frequency is 4.03 eV in the ab plane and 4.11 along c, with a root mean square of 4.06. On their own k-mesh, these sums have 0.43 states per eV and atom at the Fermi level.", "The resistivity times λ is 17.6 × 10⁻¹⁶ Ω m² in the ab plane and 18.4 along c, with a harmonic mean of 17.8."]}, "run_times": {"this_property": ["r²SCAN single point with band energies, 2 runs (8 atoms, 256 k-points): 14 s (bands at 135 k-points) and 15 s (bands at 60 k-points) on 4 vCPUs (AMD EPYC).", "r²SCAN single point with band energies, 10 runs (8 atoms, 256 k-points): from 9 s (bands at 320 k-points) to 40 s (bands at 2,800 k-points) on 16 vCPUs (AMD EPYC), summing to 2.9 min.", "BoltzTraP2, band interpolation and Boltzmann transport, 5 runs (8 atoms): from 10 s (5 bands, 60 irreducible k-points) to 51 s (6 bands, 2,100 irreducible k-points) on 4 vCPUs (Intel Xeon), summing to 1.8 min.", "BoltzTraP2, band interpolation and Boltzmann transport (8 atoms, 6 bands, 5,600 irreducible k-points): 2.4 min on 32 vCPUs (Intel Xeon).", "Together these used 2.2 vCPU-hours."]}}